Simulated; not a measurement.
{"formula": "Cs2Li2BaBr6", "space_group": "C2/m", "property": "band gap", "method": {"name": "HSE06, without phonons or spin–orbit coupling, but for the values that name the coupling", "program": "dft"}, "notes": ["Coordinates of k are in the reciprocal axes of the conventional cell."], "structure": {"cell": {"a": 13.78, "b": 7.979, "c": 8.596, "beta": 116.14}, "sites": [["Cs", "4i", 0.2148, 0, 0.686], ["Li", "4i", 0.4452, 0, 0.2713], ["Ba", "2a", 0, 0, 0], ["Br", "4i", 0.2529, 0, 0.1317], ["Br", "8j", 0.0531, 0.253, 0.3136]], "relaxed_in": "r²SCAN+rVV10", "starting_structure": "a calculated one from the Alexandria database"}, "values": {"band_gap_eV": 5.48, "gap_type": "indirect, but nearly direct", "valence_top_at": "zone-boundary point k = (1, 0, 0)", "conduction_bottom_at": "Γ", "least_direct_gap_eV": 5.5, "least_direct_gap_at": "Γ", "band_gap_with_spin_orbit_eV": 5.45}, "ground_state": {"method": "r²SCAN+rVV10", "program": "dft", "energy_above_hull_meV_per_atom": 88, "band_gap_eV": 4.82, "magnetic_order": "none"}, "notes_on_the_results": {"notes": ["The gap with spin–orbit coupling is HSE06's, less the 0.03 eV that the coupling takes from the gap in r²SCAN on this structure."], "on_the_method": {"known_error": "In our tests on ten ionic halides to which it gave 4 to 6 eV, HSE06 was 1.1 to 2.6 eV narrower than the measured band gap."}}, "run_times": {"this_property": ["HSE06 single point with band energies (11 atoms, 16 k-points, bands at 3 k-points): 19 s on 16 vCPUs (Intel Xeon).", "r²SCAN single point, 2 runs (11 atoms): 17 s (24 k-points) and 44 s (96 k-points) on 4 vCPUs (Intel Xeon).", "r²SCAN single point with band energies (11 atoms, 24 k-points, bands at 64 k-points): 15 s on 16 vCPUs (Intel Xeon).", "r²SCAN single point with band energies (11 atoms, 24 k-points, bands at 10 k-points): 13 s on 4 vCPUs (Intel Xeon).", "r²SCAN+SOC single point with band energies (11 atoms, 24 k-points, with a search for the band edges over many further k-points): 12 s on 16 vCPUs (Intel Xeon).", "Together these used 17 vCPU-minutes.", "Of these, the runs added for a study of the band edges with spin–orbit coupling (methods run: r²SCAN, r²SCAN+SOC) used 12 vCPU-minutes.", "A calculation may also rest on runs that weren't added for it."]}}